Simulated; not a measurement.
{"formula": "CuInSe2", "space_group": "I-42d", "property": "relaxed structure and ground state", "method": {"name": "BLYP", "program": "dft", "in_general": "The crystal is relaxed with density functional theory in a plane-wave PAW code, using BLYP, a GGA functional, with spin. DFT starts from a learned potential's guess (PET-MAD or PET-OMat) where that lies near the starting structure, and from the starting structure too where the guess goes far. A few collinear magnetic orders are tried wherever a moment survives, and the relaxation keeps the starting symmetry unless such an order lowers it. All this is at 0 K, for perfectly ordered crystals, without zero-point energy, spin–orbit coupling, a Hubbard U or long-range dispersion forces."}, "values": {"volume_Å3_per_atom": 27.16, "density_g_per_cm3": 5.14, "formation_energy_eV_per_atom": -0.487, "band_gap_eV": 0.0, "magnetic_order": "none"}, "structure": {"cell": {"a": 6, "c": 12.07}, "sites": [["Cu", "4a", 0, 0, 0], ["In", "4b", 0, 0, 0.5], ["Se", "8d", 0.2209, 0.25, 0.125]], "relaxed_in": "BLYP", "starting_structure": "a measured one from the Crystallography Open Database", "before_relaxation": {"space_group": "I-42d", "cell": {"a": 5.784, "c": 11.621}, "sites": [["Cu", "4a", 0, 0, 0], ["In", "4b", 0, 0, 0.5], ["Se", "8d", 0.2274, 0.25, 0.125]]}}, "measured": ["Measured at 293 K: a = 5.784 Å and c = 11.621 Å (Souilah et al., Journal of Solid State Chemistry, 2010; COD 1563481). The relaxed volume is 11.8% larger. In the measured cell, the relaxed fractional coordinates put every atom within 0.04 Å of its measured place."], "notes_on_the_results": {"notes": ["Relaxed CuInSe₂: space group I-42d, 8 atoms in the primitive cell, 27.16 Å³ per atom, 5.14 g/cm³", "Neighbours: Cu has 4 Se at 2.51 Å [CuSe₄ tetrahedron]. In has 4 Se at 2.71 Å [InSe₄ tetrahedron]. Se has 2 Cu at 2.51 Å and 2 In at 2.71 Å.", "Formation energy: −0.487 eV per atom, from fcc Cu (space group Fm-3m), tetragonal In (space group I4/mmm) and trigonal Se (space group P3_121).", "Magnetism: no moments. No lower state came from starting with parallel spins.", "Band gap (BLYP): none, or under 0.05 eV, as the valence and conduction bands touch or nearly do. They are at most 0.01 eV apart, and the search goes no further. The density of states at the Fermi level, averaged over about 0.1 eV, is under 0.02 per eV per atom."]}, "run_times": {"this_calculation": ["BLYP single point, 5 runs (8 atoms): from 6 s (147 k-points, light settings) to 32 s (75 k-points, spin-polarised) on 4 vCPUs (Intel Xeon), summing to 87 s.", "BLYP relaxation (8 atoms, 200 k-points, 6 steps): 2.6 min on 4 vCPUs (Intel Xeon).", "BLYP single point with band energies, 3 runs (8 atoms, 200 k-points): from 27 s (bands at 15 k-points) to 32 s (bands at 3 k-points) on 4 vCPUs (Intel Xeon), summing to 90 s.", "BLYP single point with band energies (8 atoms, 200 k-points, bands at 301 k-points): 51 s on 16 vCPUs (Intel Xeon).", "Together these used 36 vCPU-minutes."]}}